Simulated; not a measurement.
{"material": "amorphous Hf₅₀Si₃₇La₁₃ oxynitride with 13% N", "family": "amorphous high-κ oxides", "design": {"base": "Hf", "second": "La", "second_percent": 13, "third": "Si", "third_percent": 37, "fourth": null, "fourth_percent": 0, "nitrogen": 13}, "nominal_atomic_percent": {"Hf": 17.75, "La": 4.62, "N": 8.39, "O": 56.12, "Si": 13.14}, "method": "One cell of this glass, which learned potentials quenched from the melt and DFT then relaxed. One cell's values scatter about the glass's. Springs kept the hot anions from pairing. So fast a quench leaves more disorder than a real glass has, and the composition may really crystallise or unmix. VASP then calculated the cells in r²SCAN+rVV10 at one k-point, without spin. A cell counts as relaxed if no force is over 0.15 eV/Å. A learned potential proposes how the ions follow a strain or a field, and directions in which it slides are pinned. That can leave one cell's modulus a fifth too high. The moduli are Voigt's averages, an upper bound. Neighbours are counted within 1.32 times the cation's usual distance to its three nearest anions, and their means are over the cations. The mean bond length averages each kind of bond's median. The formation energy is from the elements' crystals and molecules, whose runs had their own cutoff and k-meshes, with no correction. The electrons' responses are plain r²SCAN's. The spectrum is of independent electrons on a finer mesh, with the empty bands raised by HSE06's shift. Tauc's line is fitted where α is 30,000 to 200,000 per cm, and no gap is given where it ends well below the cells' lowest transitions. The index is at 633 nm, from ε∞ in a finite field, with that spectrum's dispersion.", "check_against_measurements": {"summary": "Against measurements on dense films and bulk glasses of oxides and oxynitrides, this method's mean error, and its root-mean-square error in a change, were: density 1% low and 5% (45 cases); Young's modulus 18% low and 21% (29 cases); index 1% high and 3% (34 cases); dielectric constant κ 3% low and 37% (76 cases); Tauc gap 13% low and 23% (31 cases, and 1 with no value). Over amorphous materials of all sorts, they were 1% high and 2% for 50 bond lengths, and 1% high and 13% for 53 coordination numbers. No formation energy or thermal conductivity was compared.", "properties": {"density": {"bar": "met", "least_change_taken_as_resolved": "12%"}, "Young's modulus": {"bar": "missed, with an error in a change of 21% (23% among films), against a bar of 11% and 64% for predicting no change", "least_change_taken_as_resolved": "26%"}, "refractive index": {"bar": "missed, with an error in a change of 4.1% among films, against a bar of 3.5% and 19% for predicting no change", "least_change_taken_as_resolved": "7%"}, "dielectric constant κ": {"bar": "missed, with an error in a change of 37% (45% among films), against a bar of 15% and 90% for predicting no change", "least_change_taken_as_resolved": "57%"}, "Tauc gap": {"bar": "missed, with an error in a change of 23%, against a bar of 9% and 39% for predicting no change", "least_change_taken_as_resolved": "26%"}, "mean bond length": {"bar": "missed, with an error in a change of 2.7% among films, against a bar of 2% and 22% for predicting no change", "least_change_taken_as_resolved": "4%"}, "mean coordination number": {"bar": "missed, with an error in a change of 13% (15% among films), against a bar of 10% and 69% for predicting no change", "least_change_taken_as_resolved": "17%"}}}, "atoms_in_the_cell": {"Hf": 18, "La": 4, "N": 8, "O": 56, "Si": 13}, "density_g_per_cm3": 6.741, "youngs_modulus_gpa": 98.409, "mean_coordination": 5.514, "mean_bond_length_angstrom": 2.07, "formation_energy_ev_per_atom": -3.149, "bulk_modulus_gpa": 61.873, "shear_modulus_gpa": 39.844, "failures": [], "structure_from_the_learned_potential": {"cubic_cell_side_angstrom": 10.889, "positions_angstrom": {"Hf": [[3.928, 2.198, 10.126], [6.679, 4.378, 0.877], [10.048, 8.719, 7.921], [7.802, 6.604, 5.655], [0.677, 0.117, 10.365], [1.072, 4.266, 8.022], [2.895, 1.314, 2.389], [6.822, 7.617, 2.835], [4.029, 3.452, 6.688], [9.56, 8.475, 0.278], [10.397, 3.273, 0.616], [5.744, 0.988, 6.988], [4.555, 6.352, 5.266], [1.945, 0.926, 5.791], [1.865, 8.156, 5.648], [2.958, 4.972, 0.153], [5.39, 8.388, 7.792], [8.62, 2.733, 3.083]], "La": [[8.182, 3.735, 8.507], [1.488, 4.57, 3.664], [4.952, 9.464, 0.569], [4.652, 9.904, 4.157]], "N": [[1.009, 4.621, 0.807], [1.0, 7.93, 7.467], [0.447, 8.911, 9.855], [7.648, 7.87, 0.848], [2.766, 0.397, 10.025], [1.652, 6.231, 9.594], [7.029, 9.806, 7.575], [4.588, 7.543, 3.325]], "O": [[9.539, 10.573, 8.64], [8.74, 7.238, 3.736], [1.183, 0.107, 1.568], [5.892, 6.021, 1.723], [7.441, 0.023, 10.182], [3.724, 6.942, 0.613], [10.23, 6.672, 0.412], [10.429, 2.357, 2.292], [7.31, 5.548, 10.132], [4.645, 1.809, 3.383], [5.93, 2.76, 5.708], [1.912, 10.709, 7.59], [8.529, 4.86, 6.398], [10.225, 3.267, 7.329], [0.436, 5.177, 6.279], [6.581, 3.535, 3.073], [8.663, 7.849, 9.352], [7.301, 2.743, 10.448], [0.197, 6.208, 3.047], [5.395, 1.096, 0.273], [4.072, 8.22, 6.21], [9.025, 10.127, 5.796], [8.654, 4.109, 1.402], [2.319, 10.024, 4.903], [4.95, 2.474, 8.275], [1.944, 1.95, 3.988], [3.933, 5.329, 7.007], [9.852, 10.497, 0.774], [6.398, 6.02, 4.361], [2.541, 6.453, 4.862], [6.249, 9.481, 2.449], [7.59, 1.452, 7.942], [10.51, 8.69, 2.25], [6.482, 0.095, 5.329], [7.756, 1.409, 1.706], [4.623, 10.442, 8.152], [4.259, 4.166, 4.644], [10.24, 10.848, 3.59], [3.674, 10.4, 2.139], [3.121, 8.684, 9.023], [4.862, 4.006, 0.007], [2.076, 2.978, 6.762], [2.625, 3.677, 9.325], [5.939, 7.821, 9.62], [10.385, 4.648, 9.539], [6.905, 8.543, 5.028], [0.13, 8.242, 4.737], [3.959, 1.187, 6.085], [10.867, 0.985, 5.943], [6.208, 6.799, 6.91], [8.553, 1.573, 4.681], [9.015, 7.671, 6.709], [2.877, 2.628, 0.937], [3.395, 5.118, 2.234], [10.753, 1.889, 10.132], [9.933, 3.864, 4.447]], "Si": [[1.608, 7.881, 9.051], [10.696, 10.363, 2.173], [7.96, 0.007, 8.621], [9.693, 0.513, 5.011], [7.026, 1.294, 0.292], [4.289, 6.476, 2.084], [7.347, 7.199, 10.216], [5.398, 3.044, 4.124], [7.45, 9.794, 5.884], [10.007, 4.239, 5.998], [3.049, 10.356, 8.651], [0.334, 5.709, 10.562], [10.349, 7.522, 3.482]]}}, "structure_relaxed_by_dft": {"cubic_cell_side_angstrom": 10.819, "positions_angstrom": {"Hf": [[3.97, 2.19, 10.094], [6.635, 4.383, 0.905], [10.026, 8.706, 7.766], [7.833, 6.57, 5.523], [0.704, 0.175, 10.088], [0.753, 3.706, 8.221], [2.858, 1.324, 2.346], [6.798, 7.589, 2.765], [3.893, 3.43, 6.8], [9.52, 8.522, 0.217], [10.187, 3.283, 0.464], [5.715, 0.981, 6.938], [4.588, 6.233, 5.25], [1.921, 0.928, 5.767], [1.915, 8.032, 5.586], [2.903, 4.935, 0.131], [5.359, 8.281, 7.733], [8.574, 2.738, 3.077]], "La": [[7.553, 3.772, 8.274], [1.445, 4.51, 3.688], [4.785, 9.399, 0.491], [4.644, 9.838, 4.1]], "N": [[0.932, 4.525, 0.733], [1.051, 7.908, 7.389], [0.489, 8.907, 9.74], [7.657, 7.795, 0.838], [2.874, 0.338, 10.045], [1.658, 6.221, 9.606], [7.044, 9.688, 7.531], [4.516, 7.482, 3.355]], "O": [[9.528, 10.555, 8.605], [8.736, 7.254, 3.644], [1.199, 0.236, 1.45], [5.825, 6.013, 1.696], [7.42, 10.779, 10.154], [3.676, 6.95, 0.619], [10.235, 6.753, 0.449], [10.313, 2.333, 2.142], [7.24, 5.514, 10.052], [4.595, 1.745, 3.436], [5.917, 2.763, 5.749], [1.799, 10.761, 7.731], [8.349, 4.777, 6.277], [9.76, 3.019, 7.349], [0.309, 4.903, 6.577], [6.509, 3.483, 3.083], [8.612, 7.845, 9.254], [7.456, 2.706, 10.431], [0.294, 6.255, 3.009], [5.429, 1.134, 0.298], [4.063, 8.112, 6.156], [9.009, 10.016, 5.748], [8.58, 4.175, 1.489], [2.374, 9.952, 4.984], [5.053, 2.52, 8.275], [1.885, 1.908, 3.953], [4.19, 5.296, 7.069], [9.833, 10.59, 0.629], [6.39, 5.948, 4.281], [2.533, 6.253, 4.94], [6.15, 9.408, 2.343], [7.491, 1.41, 7.948], [10.44, 8.776, 2.169], [6.453, 0.089, 5.3], [7.74, 1.341, 1.772], [4.603, 10.358, 8.038], [4.178, 4.086, 4.692], [10.199, 0.05, 3.527], [3.589, 10.328, 2.133], [3.157, 8.609, 8.942], [4.874, 4.004, 10.781], [1.95, 2.859, 6.752], [2.673, 3.589, 9.175], [5.9, 7.766, 9.568], [10.137, 4.713, 9.522], [6.898, 8.489, 4.937], [0.19, 8.282, 4.657], [3.903, 1.263, 6.136], [10.786, 0.953, 5.952], [6.294, 6.785, 6.837], [8.477, 1.568, 4.684], [9.093, 7.508, 6.637], [2.902, 2.683, 0.922], [3.34, 5.084, 2.209], [0.167, 2.122, 9.736], [9.903, 3.796, 4.474]], "Si": [[1.624, 7.812, 8.983], [10.637, 10.462, 2.068], [7.925, 10.794, 8.586], [9.635, 0.516, 4.975], [7.062, 1.259, 0.33], [4.216, 6.456, 2.086], [7.329, 7.163, 10.137], [5.347, 2.994, 4.168], [7.421, 9.712, 5.843], [9.824, 4.07, 6.071], [3.062, 10.287, 8.616], [0.294, 5.713, 10.482], [10.34, 7.574, 3.388]]}}, "run_times": ["melt and quench on the learned potential PET-MAD-S 1.6 (with VASP's single points, to correct its pressure), 6 runs (96 to 104 atoms): 10,088 to 12,034 s each on 4 vCPUs (AMD EPYC).", "r²SCAN+rVV10 relaxation in VASP, 6 runs (96 to 104 atoms): 587 to 8,199 s each on 16 vCPUs (AMD EPYC, Intel Xeon).", "r²SCAN response to a field in VASP, 4 runs (96 to 104 atoms): 1,869 to 2,822 s each on 16 vCPUs (AMD EPYC).", "r²SCAN+rVV10 force constants in VASP, 4 runs (96 to 104 atoms): 515 to 1,777 s each on 16 vCPUs (AMD EPYC, Intel Xeon).", "r²SCAN+rVV10 elastic constants in VASP, 6 runs (96 to 104 atoms): 830 to 3,437 s each on 16 vCPUs (AMD EPYC, Intel Xeon).", "HSE06 levels in VASP, 4 runs (96 to 104 atoms): 299 to 462 s each on 16 vCPUs (AMD EPYC).", "r²SCAN optical spectrum in VASP, 4 runs (96 to 104 atoms): 870 to 1,578 s each on 16 vCPUs (AMD EPYC)."]}